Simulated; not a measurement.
{"material": "amorphous In₆₀Zn₄₀ oxide", "nominal_atomic_percent": {"In": 26.09, "O": 56.52, "Zn": 17.39}, "how_its_cells_were_made": "The learned potential PET-MAD-S 1.6 cooled 6 melts of about 100 atoms (starting temperature 3200 to 3500 K) at 70 to 76 K/ps, with its pressure corrected to DFT's, to 45% of their starting temperature, and then to 300 K in a few ps. VASP, in r²SCAN+rVV10 without spin, then relaxed each glass's atoms and volume at 0 K. Springs kept the hot anions from pairing. So fast a quench leaves more disorder than a real glass has, and the composition may really crystallise or unmix.", "cell": "Number 2 of 6. One cell's values scatter about the glass's.", "atoms_in_the_cell": {"In": 26, "O": 57, "Zn": 18}, "structure": {"method": "A learned potential's quench, last relaxed in r²SCAN+rVV10 by our DFT code.", "cubic_cell_side_angstrom": 10.993, "positions_angstrom": {"In": [[6.15, 9.17, 9.46], [5.83, 4.12, 5.79], [9.34, 7.96, 3.0], [10.49, 2.14, 6.18], [0.61, 8.68, 5.3], [7.39, 4.22, 8.85], [8.74, 10.15, 5.91], [3.59, 6.92, 5.76], [8.95, 7.86, 7.74], [0.42, 10.15, 8.62], [9.69, 5.77, 5.4], [0.33, 7.52, 10.73], [9.32, 1.64, 9.08], [6.62, 10.47, 3.01], [7.15, 1.95, 0.9], [2.15, 4.12, 5.45], [1.28, 9.54, 1.87], [1.86, 1.83, 9.1], [2.02, 1.04, 3.52], [5.97, 7.7, 1.59], [8.36, 6.69, 10.6], [3.39, 4.54, 8.86], [9.79, 4.33, 0.95], [10.82, 4.87, 8.33], [5.45, 1.58, 9.07], [3.45, 1.2, 6.47]], "O": [[10.46, 6.52, 7.2], [4.01, 3.13, 5.41], [4.95, 9.35, 2.38], [5.34, 5.14, 9.2], [2.96, 5.37, 7.02], [0.4, 0.53, 2.28], [8.02, 4.91, 4.51], [1.76, 7.44, 1.38], [10.31, 10.98, 10.23], [2.42, 10.92, 8.06], [0.15, 1.32, 8.03], [7.34, 8.52, 0.11], [9.24, 3.58, 8.06], [6.38, 3.04, 7.5], [1.44, 3.88, 8.94], [5.76, 5.69, 1.85], [8.89, 6.27, 1.73], [2.05, 2.04, 0.11], [2.61, 5.8, 4.25], [4.82, 8.35, 8.02], [2.83, 10.83, 1.45], [10.89, 7.0, 4.1], [8.23, 0.06, 1.69], [7.42, 1.73, 9.83], [7.66, 4.7, 10.83], [6.52, 2.51, 4.68], [0.61, 4.55, 1.98], [10.0, 2.6, 10.87], [10.38, 5.72, 10.3], [5.21, 2.69, 0.0], [4.62, 8.05, 10.93], [5.32, 0.46, 7.21], [3.84, 0.46, 4.52], [3.27, 4.97, 0.04], [5.67, 1.18, 2.22], [0.06, 4.18, 5.92], [7.62, 6.42, 8.56], [7.29, 8.27, 3.16], [10.39, 8.78, 1.32], [9.91, 9.7, 4.17], [8.48, 7.68, 5.63], [1.62, 8.7, 9.61], [7.41, 9.36, 7.74], [3.68, 2.46, 8.3], [10.44, 9.41, 6.95], [8.18, 3.35, 2.09], [9.61, 8.31, 9.72], [2.26, 8.35, 6.47], [5.2, 10.81, 10.23], [4.92, 8.47, 5.13], [6.91, 10.6, 5.06], [1.56, 1.89, 5.46], [8.73, 1.01, 6.95], [3.11, 2.62, 2.61], [9.63, 1.72, 4.36], [1.86, 9.61, 3.87], [5.67, 6.13, 6.05]], "Zn": [[5.69, 9.65, 6.54], [3.82, 9.57, 3.98], [8.28, 2.96, 4.0], [1.28, 6.1, 2.89], [0.24, 1.35, 0.56], [9.04, 9.81, 0.21], [2.99, 8.98, 8.19], [6.88, 1.38, 6.3], [6.68, 7.52, 4.96], [7.44, 5.16, 2.59], [4.17, 9.88, 0.59], [3.27, 6.82, 0.36], [9.64, 0.35, 3.04], [3.88, 1.6, 1.04], [5.38, 4.65, 0.23], [5.72, 6.61, 8.0], [2.17, 3.75, 1.17], [4.78, 2.13, 3.74]]}}, "density": {"method": "The volume that VASP's r²SCAN+rVV10 gave after the learned potential's quench.", "known_error": "It was 4% from the measured density (root mean square) in 45 oxide glasses and dense films.", "g_per_cm3": 6.34}, "thermal_conductivity": {"method": "Calculated by the harmonic theory of Allen and Feldman, in r²SCAN+rVV10 without spin, by our plane-wave PAW DFT code. That relaxed the cell's atoms again at its volume, to 0.003 eV/Å, and found its force constants by perturbation theory, at 500 eV and Γ. They were interpolated to 4×4×4 wavevectors, with the long-ranged forces of the Born charges. A mode's diffusivity sums its couplings to the others by the heat flux, and we gave that sum's delta function a Gaussian's standard deviation of 0.92 meV, which is four spacings of the lower half of the modes. The modes have Bose–Einstein statistics, and the structure is frozen at every temperature. Anharmonicity, the long free paths of sound waves, any electrons' heat and a film's interfaces are left out.", "known_error": "It usually reads low, and it failed its check on films. For about 55 bulk oxide glasses at room temperature, it gave a median 0.8 of the measured value, and 0.65 to 1.1 for eight in ten. About a quarter of those were measured as diffusivities, which we multiplied by our own heat capacities. For 19 oxide and nitride films the median was 0.8 too, but that range was 0.5 to 1.6, and it predicted the changes between one laboratory's films no better than assuming none. In–Zn and In–Ga–Zn oxides read 0.45 to 0.75, and no oxide of Hf or Zr could be checked. Other temperatures are nearly unchecked, and the cold values can be much lower still, as Si₃N₄'s was at 100 K.", "at_300_k_w_per_m_k": 0.778, "along_x_y_and_z_at_300_k_w_per_m_k": [0.805, 0.773, 0.755], "by_temperature_w_per_m_k": {"100 K": 0.462, "150 K": 0.592, "200 K": 0.679, "250 K": 0.738, "300 K": 0.778, "400 K": 0.825, "500 K": 0.85, "600 K": 0.864}}, "dielectric_response": {"method": "Perturbation theory in r²SCAN+rVV10 by our DFT code, on a shifted 2×2×2 mesh, with the ions' part from the harmonic modes at Γ. One soft mode can dominate that part in a cell.", "known_error": "These weren't themselves checked against measurements. In 356 oxide cells both constants were a median 2% above those of a method in VASP, whose static constant erred by about 25% against measured oxides. That one was 1.6 to 1.8 times too high for five of nine films with much La or Zr, and only 0.4 to 0.6 of the four highest measured constants, those of Nb₂O₅, SrTa₂O₆, LaLuO₃ and a bismuth borate.", "electronic_dielectric_constant": 4.53, "static_dielectric_constant": 19.7, "mean_born_charges_e": {"In": 3.16, "O": -2.12, "Zn": 2.15}}, "run_times": ["r²SCAN+rVV10 relaxation, perturbation theory with a field and Allen–Feldman sums in our DFT code (101 atoms): 673 s on 16 vCPUs (AMD EPYC)."]}